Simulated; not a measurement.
{"series": "H crossing amorphous Ta–N", "what_changes": "the share of N", "about": "These values are gathered from the members' own records, and the series may have further members that aren't given here. A pair of members is compared in the methods that have both. The methods disagree on it if two put it in opposite orders, each by more than any stated margin, and it's otherwise too close to tell if one is within that margin. Signs are counted likewise. A percentage is null where the mean size is within the margin. Agreement between methods doesn't show that they're right.", "quantities": [{"quantity": "the solution energy at a cell's lowest site, from the element's gas (or diamond, or α-boron), in eV", "methods_and_checks": ["Plane-wave PAW DFT in VASP 6.6.1, as means over periodic cells of 100 to 120 atoms that learned potentials quenched. The learned potential PET-MAD-S 1.6 mapped the guest's sites and hops. r²SCAN chose among them, and relaxed the lowest site and the highest saddle. PBEsol and RPBE are single points on those structures, scaled to their own volumes of the host, and may themselves prefer others. No value includes vibrations, and the search can miss a lower site or chain. Between the cells of one glass, the activation energy of diffusion has a standard deviation of about 15%. The solution energy's is 0.06 eV for H in alloys and 0.2 eV in nitrides and carbides (of a typical 0.4 eV), 0.2 to 0.3 eV for N, O and F (about 10%), 0.3 to 0.4 eV for B, C and Cl (35 to 50%), and 0.2, 0.45 and 0.7 eV for He, S and Ar (about 20%). Br's is 0.7 eV, as large as its typical value. A smaller difference between two hosts may be chance. This sort of case hasn't been checked against measurements. For H in metallic glasses, the same calculation mostly gave barriers that were too high, by 30 to 80%, and too low a D."], "members": [{"member": "amorphous Ta₄N", "r²SCAN": -0.56, "PBEsol": -0.66, "RPBE": -0.36}, {"member": "amorphous Ta₂N", "r²SCAN": -0.62, "PBEsol": -0.7, "RPBE": -0.4}, {"member": "amorphous TaN", "r²SCAN": -0.37, "PBEsol": -0.44, "RPBE": -0.17}, {"member": "amorphous Ta₄N₅", "r²SCAN": -0.35, "PBEsol": -0.52, "RPBE": -0.14}], "agreement": {"margin": 0.05, "all methods": {"on_each_member's_sign": {"agree": 4, "disagree": 0}, "on_each_pair's_order": {"agree": 4, "disagree": 0, "too_close_to_tell": 2}}, "PBEsol against r²SCAN": {"on_each_member's_sign": {"agree": 4, "disagree": 0}, "on_each_pair's_order": {"agree": 4, "disagree": 0, "too_close_to_tell": 2}, "mean_difference": -0.105, "mean_absolute_difference_as_percent_of_the_mean_size": 22.1, "mean_absolute_difference_in_changes_between_members_as_percent_of_their_mean_size": 32.0}, "RPBE against r²SCAN": {"on_each_member's_sign": {"agree": 4, "disagree": 0}, "on_each_pair's_order": {"agree": 4, "disagree": 0, "too_close_to_tell": 2}, "mean_difference": 0.207, "mean_absolute_difference_as_percent_of_the_mean_size": 43.7, "mean_absolute_difference_in_changes_between_members_as_percent_of_their_mean_size": 7.0}}}, {"quantity": "the activation energy of permeation: the highest saddle on the lowest endless chain, from the element's gas (or diamond, or α-boron), in eV", "methods_and_checks": ["Plane-wave PAW DFT in VASP 6.6.1, as means over periodic cells of 100 to 120 atoms that learned potentials quenched. The learned potential PET-MAD-S 1.6 mapped the guest's sites and hops. r²SCAN chose among them, and relaxed the lowest site and the highest saddle. PBEsol and RPBE are single points on those structures, scaled to their own volumes of the host, and may themselves prefer others. No value includes vibrations, and the search can miss a lower site or chain. Between the cells of one glass, the activation energy of diffusion has a standard deviation of about 15%. The solution energy's is 0.06 eV for H in alloys and 0.2 eV in nitrides and carbides (of a typical 0.4 eV), 0.2 to 0.3 eV for N, O and F (about 10%), 0.3 to 0.4 eV for B, C and Cl (35 to 50%), and 0.2, 0.45 and 0.7 eV for He, S and Ar (about 20%). Br's is 0.7 eV, as large as its typical value. A smaller difference between two hosts may be chance. This sort of case hasn't been checked against measurements. For H in metallic glasses, the same calculation mostly gave barriers that were too high, by 30 to 80%, and too low a D."], "members": [{"member": "amorphous Ta₄N", "r²SCAN": 0.11, "PBEsol": 0.0, "RPBE": 0.27}, {"member": "amorphous Ta₂N", "r²SCAN": 0.26, "PBEsol": 0.09, "RPBE": 0.41}, {"member": "amorphous TaN", "r²SCAN": 0.92, "PBEsol": 0.68, "RPBE": 1.05}, {"member": "amorphous Ta₄N₅", "r²SCAN": 1.49, "PBEsol": 1.17, "RPBE": 1.53}], "agreement": {"margin": 0.05, "all methods": {"on_each_member's_sign": {"agree": 3, "disagree": 0, "too_close_to_tell": 1}, "on_each_pair's_order": {"agree": 6, "disagree": 0}}, "PBEsol against r²SCAN": {"on_each_member's_sign": {"agree": 3, "disagree": 0, "too_close_to_tell": 1}, "on_each_pair's_order": {"agree": 6, "disagree": 0}, "mean_difference": -0.21, "mean_absolute_difference_as_percent_of_the_mean_size": 30.2, "mean_absolute_difference_in_changes_between_members_as_percent_of_their_mean_size": 14.6}, "RPBE against r²SCAN": {"on_each_member's_sign": {"agree": 4, "disagree": 0}, "on_each_pair's_order": {"agree": 6, "disagree": 0}, "mean_difference": 0.12, "mean_absolute_difference_as_percent_of_the_mean_size": 17.3, "mean_absolute_difference_in_changes_between_members_as_percent_of_their_mean_size": 7.9}}}, {"quantity": "the activation energy of diffusion: the highest saddle on the lowest endless chain, over the lowest site, in eV", "methods_and_checks": ["Plane-wave PAW DFT in VASP 6.6.1, as means over periodic cells of 100 to 120 atoms that learned potentials quenched. The learned potential PET-MAD-S 1.6 mapped the guest's sites and hops. r²SCAN chose among them, and relaxed the lowest site and the highest saddle. PBEsol and RPBE are single points on those structures, scaled to their own volumes of the host, and may themselves prefer others. No value includes vibrations, and the search can miss a lower site or chain. Between the cells of one glass, the activation energy of diffusion has a standard deviation of about 15%. The solution energy's is 0.06 eV for H in alloys and 0.2 eV in nitrides and carbides (of a typical 0.4 eV), 0.2 to 0.3 eV for N, O and F (about 10%), 0.3 to 0.4 eV for B, C and Cl (35 to 50%), and 0.2, 0.45 and 0.7 eV for He, S and Ar (about 20%). Br's is 0.7 eV, as large as its typical value. A smaller difference between two hosts may be chance. This sort of case hasn't been checked against measurements. For H in metallic glasses, the same calculation mostly gave barriers that were too high, by 30 to 80%, and too low a D."], "members": [{"member": "amorphous Ta₄N", "r²SCAN": 0.68, "PBEsol": 0.67, "RPBE": 0.63}, {"member": "amorphous Ta₂N", "r²SCAN": 0.88, "PBEsol": 0.79, "RPBE": 0.81}, {"member": "amorphous TaN", "r²SCAN": 1.3, "PBEsol": 1.12, "RPBE": 1.22}, {"member": "amorphous Ta₄N₅", "r²SCAN": 1.84, "PBEsol": 1.69, "RPBE": 1.67}], "agreement": {"margin": 0.05, "all methods": {"on_each_member's_sign": {"agree": 4, "disagree": 0}, "on_each_pair's_order": {"agree": 6, "disagree": 0}}, "PBEsol against r²SCAN": {"on_each_member's_sign": {"agree": 4, "disagree": 0}, "on_each_pair's_order": {"agree": 6, "disagree": 0}, "mean_difference": -0.108, "mean_absolute_difference_as_percent_of_the_mean_size": 9.1, "mean_absolute_difference_in_changes_between_members_as_percent_of_their_mean_size": 14.6}, "RPBE against r²SCAN": {"on_each_member's_sign": {"agree": 4, "disagree": 0}, "on_each_pair's_order": {"agree": 6, "disagree": 0}, "mean_difference": -0.0925, "mean_absolute_difference_as_percent_of_the_mean_size": 7.9, "mean_absolute_difference_in_changes_between_members_as_percent_of_their_mean_size": 9.5}}}]}